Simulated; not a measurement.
{"formula": "Mn7Si3O14", "space_group": "P2_1", "property": "electric field gradients and quadrupole couplings", "method": {"name": "r²SCAN+U (U = 1.7 eV on Mn)", "program": "dft", "known_error": "In our tests on 74 crystals, none a known magnet or with a U, 83 quadrupole couplings lay typically 10% from the measured ones, but small ones can be far off, and in four salts with nearly degenerate d orbitals Fe's Mössbauer splittings were mostly 1.6 to 3 times too large."}, "notes": ["The gradients are for atoms at rest. Vzz is the tensor's principal value of largest size. A coupling is the size of eQVzz/h, for the isotope's tabulated quadrupole moment Q (Stone, IAEA, INDC(NDS)-0833, 2021). A site's number counts its element's sites in the structure's order.", "The gradients are those of the magnetic state, whose order, uneven filling of the orbitals or slight distortion can give a site a gradient or an asymmetry that the structure's symmetry forbids. Where it makes a site's atoms differ, the largest is given. An NQR line leaves out the hyperfine field of that order, which would split it.", "The remaining notes are on the crystal's structure and ground state.", "In our tests on oxides of divalent Mn or Ni, the gap in r²SCAN with a U was mostly too narrow, by up to 1.8 eV.", "r²SCAN+U can choose the wrong magnetic order, or give one to a crystal that really has none."], "caution": "Some of these results are doubtful; see the notes after them.", "structure": {"cell": {"a": 10.504, "b": 4.86, "c": 11.161, "beta": 105.03}, "sites": [["Mn", "2a", 0.0699, 0.0159, 0.1342], ["Mn", "2a", 0.0811, 0.4518, 0.4273], ["Mn", "2a", 0.1722, 0.4698, 0.6988], ["Mn", "2a", 0.2564, 0.4878, 0.991], ["Mn", "2a", 0.3299, 0.5, 0.2937], ["Mn", "2a", 0.4112, 0.5219, 0.5924], ["Mn", "2a", 0.4246, 0.9541, 0.8444], ["Si", "2a", 0.1134, 0.0528, 0.8435], ["Si", "2a", 0.2685, 0.0671, 0.4343], ["Si", "2a", 0.3833, 0.9121, 0.1399], ["O", "2a", 0.023, 0.1827, 0.7128], ["O", "2a", 0.0591, 0.6516, 0.5617], ["O", "2a", 0.0726, 0.2026, 0.9598], ["O", "2a", 0.1109, 0.7224, 0.8514], ["O", "2a", 0.1636, 0.2159, 0.312], ["O", "2a", 0.2202, 0.2298, 0.5434], ["O", "2a", 0.2375, 0.7787, 0.1393], ["O", "2a", 0.2553, 0.2026, 0.8433], ["O", "2a", 0.2714, 0.7374, 0.4317], ["O", "2a", 0.3208, 0.6837, 0.7189], ["O", "2a", 0.3795, 0.2454, 0.1443], ["O", "2a", 0.4128, 0.2023, 0.4367], ["O", "2a", 0.417, 0.7789, 0.0178], ["O", "2a", 0.4823, 0.7613, 0.2601]], "relaxed_in": "r²SCAN+U (U = 1.7 eV on Mn)", "starting_structure": "a calculated one from the Materials Project"}, "values": {"sites": {"Mn1": {"Vzz_1e21_V_per_m2": 5.44, "asymmetry": 0.49, "Vzz_axis": "at 84° to its shortest bond (to O)", "isotope": "55Mn", "quadrupole_coupling_size_MHz": 43.4, "highest_NQR_line_MHz": 12.5}, "Mn2": {"Vzz_1e21_V_per_m2": 3.52, "asymmetry": 0.81, "Vzz_axis": "towards a neighbouring O", "isotope": "55Mn", "quadrupole_coupling_size_MHz": 28.1, "highest_NQR_line_MHz": 7.68}, "Mn3": {"Vzz_1e21_V_per_m2": 0.98, "asymmetry": 0.56, "Vzz_axis": "at 61° to its shortest bond (to O)", "isotope": "55Mn", "quadrupole_coupling_size_MHz": 7.84, "highest_NQR_line_MHz": 2.23}, "Mn4": {"Vzz_1e21_V_per_m2": 3.65, "asymmetry": 0.89, "Vzz_axis": "at 64° to its shortest bond (to O)", "isotope": "55Mn", "quadrupole_coupling_size_MHz": 29.1, "highest_NQR_line_MHz": 7.84}, "Mn5": {"Vzz_1e21_V_per_m2": 3.68, "asymmetry": 0.81, "Vzz_axis": "at 82° to its shortest bond (to O)", "isotope": "55Mn", "quadrupole_coupling_size_MHz": 29.4, "highest_NQR_line_MHz": 8.02}, "Mn6": {"Vzz_1e21_V_per_m2": 5.17, "asymmetry": 0.78, "Vzz_axis": "at 75° to its shortest bond (to O)", "isotope": "55Mn", "quadrupole_coupling_size_MHz": 41.3, "highest_NQR_line_MHz": 11.3}, "Mn7": {"Vzz_1e21_V_per_m2": -1.11, "asymmetry": 0.55, "Vzz_axis": "at 17° to its shortest bond (to O)", "isotope": "55Mn", "quadrupole_coupling_size_MHz": 8.82, "highest_NQR_line_MHz": 2.51}, "Si1": {"Vzz_1e21_V_per_m2": 2.3, "asymmetry": 0.91}, "Si2": {"Vzz_1e21_V_per_m2": -3.22, "asymmetry": 0.67}, "Si3": {"Vzz_1e21_V_per_m2": 1.84, "asymmetry": 0.8}, "O1": {"Vzz_1e21_V_per_m2": -4.63, "asymmetry": 0.55, "isotope": "17O", "quadrupole_coupling_size_MHz": 2.87, "highest_NQR_line_MHz": 0.817}, "O2": {"Vzz_1e21_V_per_m2": -10.3, "asymmetry": 0.39, "isotope": "17O", "quadrupole_coupling_size_MHz": 6.41, "highest_NQR_line_MHz": 1.87}, "O3": {"Vzz_1e21_V_per_m2": 3.85, "asymmetry": 0.44, "isotope": "17O", "quadrupole_coupling_size_MHz": 2.38, "highest_NQR_line_MHz": 0.69}, "O4": {"Vzz_1e21_V_per_m2": 4.3, "asymmetry": 0.49, "isotope": "17O", "quadrupole_coupling_size_MHz": 2.66, "highest_NQR_line_MHz": 0.765}, "O5": {"Vzz_1e21_V_per_m2": -3.82, "asymmetry": 0.33, "isotope": "17O", "quadrupole_coupling_size_MHz": 2.36, "highest_NQR_line_MHz": 0.695}, "O6": {"Vzz_1e21_V_per_m2": -5.67, "asymmetry": 0.65, "isotope": "17O", "quadrupole_coupling_size_MHz": 3.51, "highest_NQR_line_MHz": 0.983}, "O7": {"Vzz_1e21_V_per_m2": 3.2, "asymmetry": 0.77, "isotope": "17O", "quadrupole_coupling_size_MHz": 1.98, "highest_NQR_line_MHz": 0.544}, "O8": {"Vzz_1e21_V_per_m2": -2.94, "asymmetry": 0.88, "isotope": "17O", "quadrupole_coupling_size_MHz": 1.82, "highest_NQR_line_MHz": 0.49}, "O9": {"Vzz_1e21_V_per_m2": 4.49, "asymmetry": 0.3, "isotope": "17O", "quadrupole_coupling_size_MHz": 2.78, "highest_NQR_line_MHz": 0.82}, "O10": {"Vzz_1e21_V_per_m2": 8.17, "asymmetry": 0.73, "isotope": "17O", "quadrupole_coupling_size_MHz": 5.06, "highest_NQR_line_MHz": 1.4}, "O11": {"Vzz_1e21_V_per_m2": 4.12, "asymmetry": 0.25, "isotope": "17O", "quadrupole_coupling_size_MHz": 2.55, "highest_NQR_line_MHz": 0.756}, "O12": {"Vzz_1e21_V_per_m2": 3.69, "asymmetry": 0.13, "isotope": "17O", "quadrupole_coupling_size_MHz": 2.28, "highest_NQR_line_MHz": 0.683}, "O13": {"Vzz_1e21_V_per_m2": 3.57, "asymmetry": 0.37, "isotope": "17O", "quadrupole_coupling_size_MHz": 2.21, "highest_NQR_line_MHz": 0.647}, "O14": {"Vzz_1e21_V_per_m2": 3.53, "asymmetry": 0.51, "isotope": "17O", "quadrupole_coupling_size_MHz": 2.19, "highest_NQR_line_MHz": 0.627}}}, "ground_state": {"method": "r²SCAN+U", "program": "dft", "energy_above_hull_meV_per_atom": 52, "magnetic_order": "antiferromagnetic"}, "notes_on_the_results": {"notes": ["By Löwdin's projections, Mn1's d orbitals hold 5.21 electrons, and dxy + dx²−y² − (dxz + dyz)/2 − dz² is +0.04, with z along the axis of Vzz; Mn5's d orbitals hold 5.24 electrons, and dxy + dx²−y² − (dxz + dyz)/2 − dz² is +0.03, with z along the axis of Vzz; Mn6's d orbitals hold 5.23 electrons, and dxy + dx²−y² − (dxz + dyz)/2 − dz² is +0.04, with z along the axis of Vzz. These counts move charge from anions to cations, so they compare only between sites with like neighbours, and to about 0.03 electron. A positive imbalance makes Vzz more positive, but uneven p orbitals, which aren't counted, often outweigh it.", "Where the asymmetry is near 1, Vzz's sign and axis say little.", "The remaining notes are on the crystal's structure and ground state.", "The electrons with a U may settle in several states, and this is the lowest that a search found in this cell."]}, "run_times": {"this_property": ["r²SCAN+U single point with electric field gradients (96 atoms, 48 k-points, spin-polarised): 60 min on 16 vCPUs (Intel Xeon).", "r²SCAN+U single point (96 atoms, 48 k-points, spin-polarised): 14 min on 32 vCPUs (Intel Xeon).", "Together these used 24 vCPU-hours."]}}